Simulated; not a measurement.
{"material": "Pm-3m TmMg(110) on Pm-3m TbMg(110)", "family": "joints between two conductors", "design": {"substrate": "TbMg", "film": "TmMg", "fit": 1}, "method": "One abrupt interface between two stoichiometric slabs in vacuum, at 0 K, with the film strained to the substrate. Each crystal was relaxed beforehand in r²SCAN+rVV10 in VASP. The learned potential PET-MAD ranked its faces and endings, and with D3 chose the arrangement, and but for a ferromagnet set the film's thinning and inner displacements and each slab's far face, which DFT holds as they are. r²SCAN+rVV10 in our DFT code (PAW, 480 eV, dipole correction) relaxed up to 6 Å on each side of the interface, and the same atoms of each slab alone, for up to three pairs of endings. The values are those of the pair with the highest work of separation less what its two cuts cost in the potential.", "check_against_measurements": {"summary": "The works were compared with published values for 30 pairs. The 6 pairs of solid elements, whose values rest on estimated surface energies, were 0.27 J/m² off (root mean square), but the 24 of a metal on a carbide, nitride or boride, mostly measured as liquid drops and then raised by 28% (the median by which the solid metals' calculated surface energies exceed their liquids' measured surface tensions), were 1.3 J/m² too high on average, and their differences hardly beat predicting none (1.15 against 1.26 J/m²). The work functions of 41 faces, nearly all of elements, were 0.31 eV off, and 0.11 eV too low on average. Works between other compounds, and the distance, are unchecked. About a fifth of the library was added after this comparison: most of its magnets, ordered alloys and semimetals, every crystal of over 24 atoms, and those with Pr, Nd or a noble gas.", "properties": {"work of separation": {"bar": "missed, with an error in a change of 1.18 J/m², against a bar of 0.45 and 1.44 for predicting no change", "least_change_taken_as_resolved": "1.45 J/m²"}, "contact potential": {"bar": "missed, with an error in a change of 0.41 eV, against a bar of 0.30 and 0.82 for predicting no change", "least_change_taken_as_resolved": "0.45 eV"}}}, "known_limit": "Where our DFT code holds a lanthanide's 4f shell in the core, it uses pslibrary's PAW files with an added f projector. That projector was set by agreement with VASP, so a repeat in VASP isn't wholly independent.", "warnings": ["Nothing tests whether the two crystals would react, or whether this interface could be grown. Other faces, endings or oxygen contents can give very different values."], "caution": "Some of these results are doubtful; see the notes after them.", "substrate": {"formula": "TbMg", "space_group": "Pm-3m", "lattice_lengths_A": [3.788, 3.788, 3.788], "face": "(110)", "cells_in_the_ending": 1, "outer_planes_before_relaxing": "TbMg, TbMg at 2.7 Å", "bare_work_function_eV": 3.68}, "film": {"formula": "TmMg", "space_group": "Pm-3m", "lattice_lengths_A": [3.736, 3.736, 3.736], "face": "(110)", "cells_in_the_ending": 1, "outer_planes_before_relaxing": "TmMg, TmMg at 2.6 Å", "bare_work_function_eV": 3.79}, "fit": "2 cells of TmMg(110) on 2 of TbMg(110), with [1-1-1] along [1-11], in 40.6 Å² and 40 atoms; the film is strained by +1.4% and +1.4% in the plane and −0.5% along its normal", "values": {"work_of_separation_J_per_m2": 2.29, "shortest_distance_across_A": 3.25, "contact_potential_eV": 0.11}, "standard_errors": {}, "definitions": {"work_of_separation_J_per_m2": "The energy to part the interface into two relaxed slabs, with the film still strained.", "shortest_distance_across_A": "The shortest distance between an atom of the substrate and one of the film.", "contact_potential_eV": "The film's work function less the substrate's, on the bare faces that join."}, "search": ["the learned potential PET-MAD, with D3's dispersion, relaxed 32 placings, and has a work of separation of 2.24 J/m² for this one", "TbMg ends, before relaxing and in one cell of its face, in TbMg, TbMg at 2.7 Å", "TmMg ends, before relaxing and in one cell of its face, in TmMg, TmMg at 2.6 Å", "the potential has no spin, and was given Y in place of Tb and Y in place of Tm"], "other_endings": [], "bonding": "shortest distance across 3.25 Å (Tm–Mg, the film's atom first); contacts within 1.17 times their covalent radii and 0.7 Å of both atoms' shortest: Tm–Mg 9.9 per nm² at 3.25 Å, Mg–Tb 9.9 per nm² at 3.28 Å, Tm–Tb 9.9 per nm² at 3.79–3.80 Å", "structure": {"cell_A": [[3.788, 5.358, 0.0], [-3.788, 5.358, 0.0], [0.0, 0.0, 38.4]], "symbols": "Tb Mg Tb Mg Tb Mg Tb Mg Tb Mg Tb Mg Tb Mg Tb Mg Tb Mg Tb Mg Tm Mg Tm Mg Tm Mg Tm Mg Tm Mg Tm Mg Tm Mg Tm Mg Tm Mg Tm Mg", "substrate_atoms": 20, "positions_from_the_learned_potential_A": [[-0.0, 10.7, 7.26], [-1.9, 8.03, 7.11], [-0.0, 2.68, 9.78], [-1.89, 5.36, 9.87], [0.0, 0.0, 12.5], [1.89, 2.68, 12.5], [0.0, 2.66, 15.18], [-1.88, 5.34, 15.18], [0.0, 10.7, 17.86], [-1.9, 8.03, 17.86], [-0.0, 5.35, 7.26], [1.89, 8.03, 7.11], [-0.0, 8.04, 9.78], [1.89, 5.36, 9.87], [0.0, 5.36, 12.5], [1.89, 8.04, 12.5], [0.0, 8.03, 15.18], [1.89, 5.35, 15.18], [-0.0, 5.35, 17.86], [1.9, 8.02, 17.87], [0.0, 8.01, 31.14], [1.9, 5.33, 31.29], [0.0, 10.7, 28.62], [-1.89, 8.02, 28.54], [0.01, 8.02, 25.9], [1.9, 5.34, 25.9], [0.0, 10.7, 23.22], [-1.88, 8.02, 23.23], [-0.0, 8.02, 20.54], [1.9, 5.35, 20.53], [0.0, 2.65, 31.14], [-1.89, 5.33, 31.29], [0.0, 5.34, 28.62], [1.9, 8.02, 28.54], [0.01, 2.66, 25.9], [-1.89, 5.34, 25.9], [0.0, 5.34, 23.21], [1.9, 8.02, 23.22], [0.0, 2.67, 20.54], [-1.89, 5.34, 20.54]], "relaxed_positions_A": [[-0.0, 10.7, 7.26], [-1.9, 8.03, 7.11], [-0.0, 2.68, 9.78], [-1.89, 5.36, 9.87], [0.0, 0.0, 12.5], [1.89, 2.68, 12.5], [0.0, 2.67, 15.21], [-1.89, 5.35, 15.18], [0.0, 10.7, 17.84], [-1.89, 8.03, 17.89], [-0.0, 5.35, 7.26], [1.89, 8.03, 7.11], [-0.0, 8.04, 9.78], [1.89, 5.36, 9.87], [0.0, 5.36, 12.5], [1.89, 8.04, 12.5], [0.0, 8.03, 15.21], [1.89, 5.35, 15.19], [0.0, 5.35, 17.85], [1.9, 8.03, 17.89], [0.0, 8.01, 31.04], [1.9, 5.33, 31.19], [-0.0, 10.7, 28.52], [-1.89, 8.02, 28.43], [0.0, 8.02, 25.79], [1.9, 5.34, 25.79], [0.0, 10.7, 23.15], [-1.89, 8.02, 23.16], [0.0, 8.02, 20.53], [1.9, 5.34, 20.52], [0.0, 2.65, 31.04], [-1.89, 5.33, 31.19], [-0.0, 5.34, 28.52], [1.9, 8.02, 28.43], [0.0, 2.66, 25.79], [-1.89, 5.34, 25.79], [0.0, 5.34, 23.14], [1.9, 8.02, 23.16], [0.0, 2.67, 20.53], [-1.89, 5.34, 20.52]], "largest_force_eV_per_A": 0.014}, "notes_on_the_results": {"warnings": ["The 4f electrons of Tb and Tm are held in the core, as for a trivalent atom."]}, "run_times": ["structure search with the learned potential PET-MAD and D3 (40 atoms): 71 s on 16 vCPUs (AMD EPYC).", "r²SCAN+rVV10 relaxation of a slab in our DFT code, 3 runs (20 to 40 atoms): 44 to 119 s each on 16 vCPUs (AMD EPYC, Intel Xeon).", "r²SCAN+rVV10 single point of a slab in our DFT code, 3 runs (20 to 40 atoms): 20 to 91 s each on 16 vCPUs (AMD EPYC)."]}